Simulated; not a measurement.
{"series": "A molecule breaks one of a surface atom's bonds (the etchant: HCl; the proton's relay: none; the surface: Ge(111), with one H on each top Ge atom; the site: 1; the bond: to *Ge (a back bond); the atom's bonds to the solid: 1; the added atom: Ge)", "what_changes": "the atom's end groups", "about": "These values are gathered from the members' own records, and the series may have further members that aren't given here. A pair of members is compared in the methods that have both. The methods disagree on it if two put it in opposite orders, each by more than any stated margin, and it's otherwise too close to tell if one is within that margin. Signs are counted likewise. A percentage is null where the mean size is within the margin. Agreement between methods doesn't show that they're right.", "quantities": [{"quantity": "the barrier from the lowest earlier minimum on the surface to the saddle, in eV", "methods_and_checks": ["Plane-wave PAW DFT on slabs in VASP 6.6.1, with no zero-point terms. A learned potential proposed the structures, r²SCAN+rVV10 converged them, and any other method is a single point on those. Where 17 saddles from the same search were set against experiments, mostly for small molecules on silicon and metals, r²SCAN+rVV10's energy from the gas was off by 0.38 eV on average (70% of their mean size), and too low in 16. Against seven measured activation energies of eliminations from silanes, halodisilanes and germanes in the gas, r²SCAN+rVV10 with zero-point terms was off by 0.18 eV on average (8%), and missed our mark on the changes between like reactions (0.28 eV off, or about 100% of their mean size). On those molecules ωB97M-V (7%) and CCSD(T) (5%) met our marks. The highest step of one atom's removal didn't predict the measured activation energies of eight whole etches of Si and SiO₂, and missed our mark. Three of those, all by halogens or their atoms, had a stage for which no path to a stable product was found, and the other five were off by 0.8 eV on average (about 80%). These checks, and any counts of repeated searches, are from calculations in our DFT code, another code. The quickest 26 of 28 steps that were searched afresh in both codes had the same sort of outcome, though in one a search found only a part of the path. Their r²SCAN+rVV10 barriers and other energies differed by a mean 0.018 eV (under 2%), and by at most 0.05 eV but for two reaction energies (0.13 and 0.28 eV), whose searches probably found different products. The other 2 weren't compared. RPBE has no dispersion term, so can put a state that dispersion binds, as it does a large adsorbed molecule, far too high. The methods' agreement is therefore also counted without it. A value “on a cluster” is a hybrid's on the slab, corrected to the named method on a cluster that is cut from it, and so isn't independent of that hybrid's."], "members": [{"member": "(OH)₃", "r²SCAN+rVV10": 1.51, "HSE06-D3(BJ)": 1.64, "rev-vdW-DF2": 1.48, "RPBE": 1.74, "ωB97M-V on a cluster": 1.78}, {"member": "Br₃", "note": "Its own record lists a doubt.", "r²SCAN+rVV10": 2.3, "HSE06-D3(BJ)": 2.48, "rev-vdW-DF2": 2.13, "RPBE": 2.25, "ωB97M-V on a cluster": 2.67}, {"member": "Cl₃", "r²SCAN+rVV10": 2.22, "HSE06-D3(BJ)": 2.39, "rev-vdW-DF2": 2.1, "RPBE": 2.3, "ωB97M-V on a cluster": 2.58}, {"member": "F₃", "note": "Its own record lists a doubt.", "r²SCAN+rVV10": 1.82, "HSE06-D3(BJ)": 2.03, "rev-vdW-DF2": 1.82, "RPBE": 2.1, "ωB97M-V on a cluster": 2.24}, {"member": "H(OH)₂", "r²SCAN+rVV10": 1.44, "HSE06-D3(BJ)": 1.56, "rev-vdW-DF2": 1.38, "RPBE": 1.62, "ωB97M-V on a cluster": 1.68}, {"member": "HCl₂", "note": "Its own record lists a doubt.", "r²SCAN+rVV10": 1.88, "HSE06-D3(BJ)": 2.02, "rev-vdW-DF2": 1.81, "RPBE": 1.97, "ωB97M-V on a cluster": 2.2}, {"member": "HF₂", "r²SCAN+rVV10": 1.53, "HSE06-D3(BJ)": 1.7, "rev-vdW-DF2": 1.5, "RPBE": 1.81, "ωB97M-V on a cluster": 1.88}, {"member": "H₂(OH)", "r²SCAN+rVV10": 1.56, "CCSD(T) on a cluster": 1.89, "HSE06-D3(BJ)": 1.69, "rev-vdW-DF2": 1.48, "RPBE": 1.76, "ωB97M-V on a cluster": 1.81}, {"member": "H₂Cl", "r²SCAN+rVV10": 1.71, "CCSD(T) on a cluster": 2.01, "HSE06-D3(BJ)": 1.83, "rev-vdW-DF2": 1.6, "RPBE": 1.9, "ωB97M-V on a cluster": 1.91}, {"member": "H₂F", "r²SCAN+rVV10": 1.36, "CCSD(T) on a cluster": 1.77, "HSE06-D3(BJ)": 1.53, "rev-vdW-DF2": 1.31, "RPBE": 1.6, "ωB97M-V on a cluster": 1.68}, {"member": "H₃", "r²SCAN+rVV10": 1.51, "CCSD(T) on a cluster": 1.82, "HSE06-D3(BJ)": 1.61, "rev-vdW-DF2": 1.43, "RPBE": 1.73, "ωB97M-V on a cluster": 1.7}], "agreement": {"margin": 0.03, "all methods but RPBE and ωB97M-V on a cluster and CCSD(T) on a cluster": {"on_each_member's_sign": {"agree": 11, "disagree": 0}, "on_each_pair's_order": {"agree": 47, "disagree": 0, "too_close_to_tell": 8}}, "all methods": {"on_each_member's_sign": {"agree": 11, "disagree": 0}, "on_each_pair's_order": {"agree": 43, "disagree": 2, "too_close_to_tell": 10}}, "HSE06-D3(BJ) against r²SCAN+rVV10": {"on_each_member's_sign": {"agree": 11, "disagree": 0}, "on_each_pair's_order": {"agree": 49, "disagree": 0, "too_close_to_tell": 6}, "mean_difference": 0.149, "mean_absolute_difference_as_percent_of_the_mean_size": 8.7, "mean_absolute_difference_in_changes_between_members_as_percent_of_their_mean_size": 10.9}, "rev-vdW-DF2 against r²SCAN+rVV10": {"on_each_member's_sign": {"agree": 11, "disagree": 0}, "on_each_pair's_order": {"agree": 48, "disagree": 0, "too_close_to_tell": 7}, "mean_difference": -0.0727, "mean_absolute_difference_as_percent_of_the_mean_size": 4.2, "mean_absolute_difference_in_changes_between_members_as_percent_of_their_mean_size": 15.7}, "RPBE against r²SCAN+rVV10": {"on_each_member's_sign": {"agree": 11, "disagree": 0}, "on_each_pair's_order": {"agree": 46, "disagree": 2, "too_close_to_tell": 7}, "mean_difference": 0.176, "mean_absolute_difference_as_percent_of_the_mean_size": 10.8, "mean_absolute_difference_in_changes_between_members_as_percent_of_their_mean_size": 31.1}, "ωB97M-V on a cluster against r²SCAN+rVV10": {"on_each_member's_sign": {"agree": 11, "disagree": 0}, "on_each_pair's_order": {"agree": 45, "disagree": 1, "too_close_to_tell": 9}, "mean_difference": 0.299, "mean_absolute_difference_as_percent_of_the_mean_size": 17.5, "mean_absolute_difference_in_changes_between_members_as_percent_of_their_mean_size": 25.1}, "CCSD(T) on a cluster against r²SCAN+rVV10": {"on_each_member's_sign": {"agree": 4, "disagree": 0}, "on_each_pair's_order": {"agree": 6, "disagree": 0}, "mean_difference": 0.337, "mean_absolute_difference_as_percent_of_the_mean_size": 22.0, "mean_absolute_difference_in_changes_between_members_as_percent_of_their_mean_size": 31.8}}}, {"quantity": "the largest rise on the whole way from the reactants to the products, any desorption included, in eV", "methods_and_checks": ["Plane-wave PAW DFT on slabs in VASP 6.6.1, with no zero-point terms. A learned potential proposed the structures, r²SCAN+rVV10 converged them, and any other method is a single point on those. Where 17 saddles from the same search were set against experiments, mostly for small molecules on silicon and metals, r²SCAN+rVV10's energy from the gas was off by 0.38 eV on average (70% of their mean size), and too low in 16. Against seven measured activation energies of eliminations from silanes, halodisilanes and germanes in the gas, r²SCAN+rVV10 with zero-point terms was off by 0.18 eV on average (8%), and missed our mark on the changes between like reactions (0.28 eV off, or about 100% of their mean size). On those molecules ωB97M-V (7%) and CCSD(T) (5%) met our marks. The highest step of one atom's removal didn't predict the measured activation energies of eight whole etches of Si and SiO₂, and missed our mark. Three of those, all by halogens or their atoms, had a stage for which no path to a stable product was found, and the other five were off by 0.8 eV on average (about 80%). These checks, and any counts of repeated searches, are from calculations in our DFT code, another code. The quickest 26 of 28 steps that were searched afresh in both codes had the same sort of outcome, though in one a search found only a part of the path. Their r²SCAN+rVV10 barriers and other energies differed by a mean 0.018 eV (under 2%), and by at most 0.05 eV but for two reaction energies (0.13 and 0.28 eV), whose searches probably found different products. The other 2 weren't compared. RPBE has no dispersion term, so can put a state that dispersion binds, as it does a large adsorbed molecule, far too high. The methods' agreement is therefore also counted without it. A value “on a cluster” is a hybrid's on the slab, corrected to the named method on a cluster that is cut from it, and so isn't independent of that hybrid's."], "members": [{"member": "(OH)₃", "r²SCAN+rVV10": 1.51, "HSE06-D3(BJ)": 1.64, "rev-vdW-DF2": 1.48, "RPBE": 1.74, "ωB97M-V on a cluster": 1.78}, {"member": "Br₃", "note": "Its own record lists a doubt.", "r²SCAN+rVV10": 2.3, "HSE06-D3(BJ)": 2.48, "rev-vdW-DF2": 2.13, "RPBE": 2.31, "ωB97M-V on a cluster": 2.67}, {"member": "Cl₃", "r²SCAN+rVV10": 2.22, "HSE06-D3(BJ)": 2.39, "rev-vdW-DF2": 2.1, "RPBE": 2.34, "ωB97M-V on a cluster": 2.58}, {"member": "F₃", "note": "Its own record lists a doubt.", "r²SCAN+rVV10": 1.82, "HSE06-D3(BJ)": 2.03, "rev-vdW-DF2": 1.82, "RPBE": 2.1, "ωB97M-V on a cluster": 2.24}, {"member": "H(OH)₂", "r²SCAN+rVV10": 1.44, "HSE06-D3(BJ)": 1.56, "rev-vdW-DF2": 1.38, "RPBE": 1.62, "ωB97M-V on a cluster": 1.68}, {"member": "HCl₂", "note": "Its own record lists a doubt.", "r²SCAN+rVV10": 1.88, "HSE06-D3(BJ)": 2.02, "rev-vdW-DF2": 1.81, "RPBE": 1.97, "ωB97M-V on a cluster": 2.2}, {"member": "HF₂", "r²SCAN+rVV10": 1.53, "HSE06-D3(BJ)": 1.7, "rev-vdW-DF2": 1.5, "RPBE": 1.81, "ωB97M-V on a cluster": 1.88}, {"member": "H₂(OH)", "r²SCAN+rVV10": 1.56, "CCSD(T) on a cluster": 1.89, "HSE06-D3(BJ)": 1.69, "rev-vdW-DF2": 1.48, "RPBE": 1.76, "ωB97M-V on a cluster": 1.81}, {"member": "H₂Cl", "r²SCAN+rVV10": 1.71, "CCSD(T) on a cluster": 2.01, "HSE06-D3(BJ)": 1.83, "rev-vdW-DF2": 1.6, "RPBE": 1.9, "ωB97M-V on a cluster": 1.91}, {"member": "H₂F", "r²SCAN+rVV10": 1.36, "CCSD(T) on a cluster": 1.77, "HSE06-D3(BJ)": 1.53, "rev-vdW-DF2": 1.31, "RPBE": 1.6, "ωB97M-V on a cluster": 1.68}, {"member": "H₃", "r²SCAN+rVV10": 1.51, "CCSD(T) on a cluster": 1.82, "HSE06-D3(BJ)": 1.61, "rev-vdW-DF2": 1.43, "RPBE": 1.8, "ωB97M-V on a cluster": 1.7}], "agreement": {"margin": 0.03, "all methods but RPBE and ωB97M-V on a cluster and CCSD(T) on a cluster": {"on_each_member's_sign": {"agree": 11, "disagree": 0}, "on_each_pair's_order": {"agree": 47, "disagree": 0, "too_close_to_tell": 8}}, "all methods": {"on_each_member's_sign": {"agree": 11, "disagree": 0}, "on_each_pair's_order": {"agree": 43, "disagree": 3, "too_close_to_tell": 9}}, "HSE06-D3(BJ) against r²SCAN+rVV10": {"on_each_member's_sign": {"agree": 11, "disagree": 0}, "on_each_pair's_order": {"agree": 49, "disagree": 0, "too_close_to_tell": 6}, "mean_difference": 0.149, "mean_absolute_difference_as_percent_of_the_mean_size": 8.7, "mean_absolute_difference_in_changes_between_members_as_percent_of_their_mean_size": 10.9}, "rev-vdW-DF2 against r²SCAN+rVV10": {"on_each_member's_sign": {"agree": 11, "disagree": 0}, "on_each_pair's_order": {"agree": 48, "disagree": 0, "too_close_to_tell": 7}, "mean_difference": -0.0727, "mean_absolute_difference_as_percent_of_the_mean_size": 4.2, "mean_absolute_difference_in_changes_between_members_as_percent_of_their_mean_size": 15.7}, "RPBE against r²SCAN+rVV10": {"on_each_member's_sign": {"agree": 11, "disagree": 0}, "on_each_pair's_order": {"agree": 46, "disagree": 2, "too_close_to_tell": 7}, "mean_difference": 0.192, "mean_absolute_difference_as_percent_of_the_mean_size": 11.2, "mean_absolute_difference_in_changes_between_members_as_percent_of_their_mean_size": 28.8}, "ωB97M-V on a cluster against r²SCAN+rVV10": {"on_each_member's_sign": {"agree": 11, "disagree": 0}, "on_each_pair's_order": {"agree": 45, "disagree": 1, "too_close_to_tell": 9}, "mean_difference": 0.299, "mean_absolute_difference_as_percent_of_the_mean_size": 17.5, "mean_absolute_difference_in_changes_between_members_as_percent_of_their_mean_size": 25.1}, "CCSD(T) on a cluster against r²SCAN+rVV10": {"on_each_member's_sign": {"agree": 4, "disagree": 0}, "on_each_pair's_order": {"agree": 6, "disagree": 0}, "mean_difference": 0.337, "mean_absolute_difference_as_percent_of_the_mean_size": 22.0, "mean_absolute_difference_in_changes_between_members_as_percent_of_their_mean_size": 31.8}}}, {"quantity": "the saddle's energy from the gas, in eV", "methods_and_checks": ["Plane-wave PAW DFT on slabs in VASP 6.6.1, with no zero-point terms. A learned potential proposed the structures, r²SCAN+rVV10 converged them, and any other method is a single point on those. Where 17 saddles from the same search were set against experiments, mostly for small molecules on silicon and metals, r²SCAN+rVV10's energy from the gas was off by 0.38 eV on average (70% of their mean size), and too low in 16. Against seven measured activation energies of eliminations from silanes, halodisilanes and germanes in the gas, r²SCAN+rVV10 with zero-point terms was off by 0.18 eV on average (8%), and missed our mark on the changes between like reactions (0.28 eV off, or about 100% of their mean size). On those molecules ωB97M-V (7%) and CCSD(T) (5%) met our marks. The highest step of one atom's removal didn't predict the measured activation energies of eight whole etches of Si and SiO₂, and missed our mark. Three of those, all by halogens or their atoms, had a stage for which no path to a stable product was found, and the other five were off by 0.8 eV on average (about 80%). These checks, and any counts of repeated searches, are from calculations in our DFT code, another code. The quickest 26 of 28 steps that were searched afresh in both codes had the same sort of outcome, though in one a search found only a part of the path. Their r²SCAN+rVV10 barriers and other energies differed by a mean 0.018 eV (under 2%), and by at most 0.05 eV but for two reaction energies (0.13 and 0.28 eV), whose searches probably found different products. The other 2 weren't compared. RPBE has no dispersion term, so can put a state that dispersion binds, as it does a large adsorbed molecule, far too high. The methods' agreement is therefore also counted without it. A value “on a cluster” is a hybrid's on the slab, corrected to the named method on a cluster that is cut from it, and so isn't independent of that hybrid's."], "members": [{"member": "(OH)₃", "r²SCAN+rVV10": 1.05, "HSE06-D3(BJ)": 1.2, "rev-vdW-DF2": 1.04, "RPBE": 1.61, "ωB97M-V on a cluster": 1.41}, {"member": "Br₃", "note": "Its own record lists a doubt.", "r²SCAN+rVV10": 2.05, "HSE06-D3(BJ)": 2.2, "rev-vdW-DF2": 1.88, "RPBE": 2.31, "ωB97M-V on a cluster": 2.42}, {"member": "Cl₃", "r²SCAN+rVV10": 1.98, "HSE06-D3(BJ)": 2.12, "rev-vdW-DF2": 1.85, "RPBE": 2.34, "ωB97M-V on a cluster": 2.34}, {"member": "F₃", "note": "Its own record lists a doubt.", "r²SCAN+rVV10": 1.54, "HSE06-D3(BJ)": 1.74, "rev-vdW-DF2": 1.55, "RPBE": 2.1, "ωB97M-V on a cluster": 1.97}, {"member": "H(OH)₂", "r²SCAN+rVV10": 1.03, "HSE06-D3(BJ)": 1.16, "rev-vdW-DF2": 1.0, "RPBE": 1.54, "ωB97M-V on a cluster": 1.36}, {"member": "HCl₂", "note": "Its own record lists a doubt.", "r²SCAN+rVV10": 1.64, "HSE06-D3(BJ)": 1.75, "rev-vdW-DF2": 1.57, "RPBE": 2.0, "ωB97M-V on a cluster": 1.95}, {"member": "HF₂", "r²SCAN+rVV10": 1.25, "HSE06-D3(BJ)": 1.41, "rev-vdW-DF2": 1.24, "RPBE": 1.78, "ωB97M-V on a cluster": 1.61}, {"member": "H₂(OH)", "CCSD(T) on a cluster": 1.54, "HSE06-D3(BJ)": 1.26, "rev-vdW-DF2": 1.08, "RPBE": 1.63, "ωB97M-V on a cluster": 1.44}, {"member": "H₂Cl", "r²SCAN+rVV10": 1.46, "CCSD(T) on a cluster": 1.79, "HSE06-D3(BJ)": 1.56, "rev-vdW-DF2": 1.35, "RPBE": 1.9, "ωB97M-V on a cluster": 1.67}, {"member": "H₂F", "r²SCAN+rVV10": 1.05, "CCSD(T) on a cluster": 1.47, "HSE06-D3(BJ)": 1.18, "rev-vdW-DF2": 1.0, "RPBE": 1.54, "ωB97M-V on a cluster": 1.37}, {"member": "H₃", "r²SCAN+rVV10": 1.38, "CCSD(T) on a cluster": 1.68, "HSE06-D3(BJ)": 1.44, "rev-vdW-DF2": 1.31, "RPBE": 1.8, "ωB97M-V on a cluster": 1.56}]}, {"quantity": "the adsorption energy, in eV", "methods_and_checks": ["Plane-wave PAW DFT on slabs in VASP 6.6.1, with no zero-point terms. A learned potential proposed the structures, r²SCAN+rVV10 converged them, and any other method is a single point on those. Where 17 saddles from the same search were set against experiments, mostly for small molecules on silicon and metals, r²SCAN+rVV10's energy from the gas was off by 0.38 eV on average (70% of their mean size), and too low in 16. Against seven measured activation energies of eliminations from silanes, halodisilanes and germanes in the gas, r²SCAN+rVV10 with zero-point terms was off by 0.18 eV on average (8%), and missed our mark on the changes between like reactions (0.28 eV off, or about 100% of their mean size). On those molecules ωB97M-V (7%) and CCSD(T) (5%) met our marks. The highest step of one atom's removal didn't predict the measured activation energies of eight whole etches of Si and SiO₂, and missed our mark. Three of those, all by halogens or their atoms, had a stage for which no path to a stable product was found, and the other five were off by 0.8 eV on average (about 80%). These checks, and any counts of repeated searches, are from calculations in our DFT code, another code. The quickest 26 of 28 steps that were searched afresh in both codes had the same sort of outcome, though in one a search found only a part of the path. Their r²SCAN+rVV10 barriers and other energies differed by a mean 0.018 eV (under 2%), and by at most 0.05 eV but for two reaction energies (0.13 and 0.28 eV), whose searches probably found different products. The other 2 weren't compared. RPBE has no dispersion term, so can put a state that dispersion binds, as it does a large adsorbed molecule, far too high. The methods' agreement is therefore also counted without it. A value “on a cluster” is a hybrid's on the slab, corrected to the named method on a cluster that is cut from it, and so isn't independent of that hybrid's."], "members": [{"member": "(OH)₃", "r²SCAN+rVV10": -0.46, "HSE06-D3(BJ)": -0.44, "rev-vdW-DF2": -0.44, "RPBE": -0.13, "ωB97M-V on a cluster": -0.37}, {"member": "Br₃", "note": "Its own record lists a doubt.", "r²SCAN+rVV10": -0.25, "HSE06-D3(BJ)": -0.29, "rev-vdW-DF2": -0.25, "RPBE": 0.06, "ωB97M-V on a cluster": -0.25}, {"member": "Cl₃", "r²SCAN+rVV10": -0.24, "HSE06-D3(BJ)": -0.27, "rev-vdW-DF2": -0.24, "RPBE": 0.04, "ωB97M-V on a cluster": -0.24}, {"member": "F₃", "note": "Its own record lists a doubt.", "r²SCAN+rVV10": -0.28, "HSE06-D3(BJ)": -0.3, "rev-vdW-DF2": -0.27, "RPBE": -0.01, "ωB97M-V on a cluster": -0.27}, {"member": "H(OH)₂", "r²SCAN+rVV10": -0.4, "HSE06-D3(BJ)": -0.4, "rev-vdW-DF2": -0.37, "RPBE": -0.08, "ωB97M-V on a cluster": -0.32}, {"member": "HCl₂", "note": "Its own record lists a doubt.", "r²SCAN+rVV10": -0.24, "HSE06-D3(BJ)": -0.27, "rev-vdW-DF2": -0.24, "RPBE": 0.03, "ωB97M-V on a cluster": -0.25}, {"member": "HF₂", "r²SCAN+rVV10": -0.27, "HSE06-D3(BJ)": -0.29, "rev-vdW-DF2": -0.26, "RPBE": -0.03, "ωB97M-V on a cluster": -0.26}, {"member": "H₂(OH)", "r²SCAN+rVV10": -0.41, "CCSD(T) on a cluster": -0.35, "HSE06-D3(BJ)": -0.42, "rev-vdW-DF2": -0.4, "RPBE": -0.12, "ωB97M-V on a cluster": -0.37}, {"member": "H₂Cl", "r²SCAN+rVV10": -0.25, "CCSD(T) on a cluster": -0.22, "HSE06-D3(BJ)": -0.27, "rev-vdW-DF2": -0.25, "RPBE": 0.0, "ωB97M-V on a cluster": -0.23}, {"member": "H₂F", "r²SCAN+rVV10": -0.32, "CCSD(T) on a cluster": -0.3, "HSE06-D3(BJ)": -0.35, "rev-vdW-DF2": -0.31, "RPBE": -0.06, "ωB97M-V on a cluster": -0.31}, {"member": "H₃", "r²SCAN+rVV10": -0.13, "CCSD(T) on a cluster": -0.14, "HSE06-D3(BJ)": -0.17, "rev-vdW-DF2": -0.12, "RPBE": 0.08, "ωB97M-V on a cluster": -0.14}], "agreement": {"margin": 0.03, "all methods but RPBE and ωB97M-V on a cluster and CCSD(T) on a cluster": {"on_each_member's_sign": {"agree": 11, "disagree": 0}, "on_each_pair's_order": {"agree": 38, "disagree": 0, "too_close_to_tell": 17}}, "all methods": {"on_each_member's_sign": {"agree": 4, "disagree": 3, "too_close_to_tell": 4}, "on_each_pair's_order": {"agree": 35, "disagree": 0, "too_close_to_tell": 20}}, "HSE06-D3(BJ) against r²SCAN+rVV10": {"on_each_member's_sign": {"agree": 11, "disagree": 0}, "on_each_pair's_order": {"agree": 38, "disagree": 0, "too_close_to_tell": 17}, "mean_difference": -0.02, "mean_absolute_difference_as_percent_of_the_mean_size": 8.0, "mean_absolute_difference_in_changes_between_members_as_percent_of_their_mean_size": 18.5}, "rev-vdW-DF2 against r²SCAN+rVV10": {"on_each_member's_sign": {"agree": 11, "disagree": 0}, "on_each_pair's_order": {"agree": 39, "disagree": 0, "too_close_to_tell": 16}, "mean_difference": 0.00909, "mean_absolute_difference_as_percent_of_the_mean_size": 3.1, "mean_absolute_difference_in_changes_between_members_as_percent_of_their_mean_size": 9.4}, "RPBE against r²SCAN+rVV10": {"on_each_member's_sign": {"agree": 4, "disagree": 3, "too_close_to_tell": 4}, "on_each_pair's_order": {"agree": 37, "disagree": 0, "too_close_to_tell": 18}, "mean_difference": 0.275, "mean_absolute_difference_as_percent_of_the_mean_size": 93.2, "mean_absolute_difference_in_changes_between_members_as_percent_of_their_mean_size": 39.3}, "ωB97M-V on a cluster against r²SCAN+rVV10": {"on_each_member's_sign": {"agree": 11, "disagree": 0}, "on_each_pair's_order": {"agree": 37, "disagree": 0, "too_close_to_tell": 18}, "mean_difference": 0.0218, "mean_absolute_difference_as_percent_of_the_mean_size": 8.6, "mean_absolute_difference_in_changes_between_members_as_percent_of_their_mean_size": 34.2}, "CCSD(T) on a cluster against r²SCAN+rVV10": {"on_each_member's_sign": {"agree": 4, "disagree": 0}, "on_each_pair's_order": {"agree": 6, "disagree": 0}, "mean_difference": 0.025, "mean_absolute_difference_as_percent_of_the_mean_size": 10.8, "mean_absolute_difference_in_changes_between_members_as_percent_of_their_mean_size": 24.2}}}, {"quantity": "the reaction energy, in eV", "methods_and_checks": ["Plane-wave PAW DFT on slabs in VASP 6.6.1, with no zero-point terms. A learned potential proposed the structures, r²SCAN+rVV10 converged them, and any other method is a single point on those. Where 17 saddles from the same search were set against experiments, mostly for small molecules on silicon and metals, r²SCAN+rVV10's energy from the gas was off by 0.38 eV on average (70% of their mean size), and too low in 16. Against seven measured activation energies of eliminations from silanes, halodisilanes and germanes in the gas, r²SCAN+rVV10 with zero-point terms was off by 0.18 eV on average (8%), and missed our mark on the changes between like reactions (0.28 eV off, or about 100% of their mean size). On those molecules ωB97M-V (7%) and CCSD(T) (5%) met our marks. The highest step of one atom's removal didn't predict the measured activation energies of eight whole etches of Si and SiO₂, and missed our mark. Three of those, all by halogens or their atoms, had a stage for which no path to a stable product was found, and the other five were off by 0.8 eV on average (about 80%). These checks, and any counts of repeated searches, are from calculations in our DFT code, another code. The quickest 26 of 28 steps that were searched afresh in both codes had the same sort of outcome, though in one a search found only a part of the path. Their r²SCAN+rVV10 barriers and other energies differed by a mean 0.018 eV (under 2%), and by at most 0.05 eV but for two reaction energies (0.13 and 0.28 eV), whose searches probably found different products. The other 2 weren't compared. RPBE has no dispersion term, so can put a state that dispersion binds, as it does a large adsorbed molecule, far too high. The methods' agreement is therefore also counted without it. A value “on a cluster” is a hybrid's on the slab, corrected to the named method on a cluster that is cut from it, and so isn't independent of that hybrid's."], "members": [{"member": "(OH)₃", "r²SCAN+rVV10": 0.04, "HSE06-D3(BJ)": 0.19, "rev-vdW-DF2": 0.13, "RPBE": -0.28, "ωB97M-V on a cluster": 0.12}, {"member": "Br₃", "note": "Its own record lists a doubt.", "r²SCAN+rVV10": 0.42, "HSE06-D3(BJ)": 0.76, "rev-vdW-DF2": 0.54, "RPBE": -0.16, "ωB97M-V on a cluster": 0.61}, {"member": "Cl₃", "r²SCAN+rVV10": 0.4, "HSE06-D3(BJ)": 0.66, "rev-vdW-DF2": 0.51, "RPBE": -0.09, "ωB97M-V on a cluster": 0.53}, {"member": "F₃", "note": "Its own record lists a doubt.", "r²SCAN+rVV10": 0.36, "HSE06-D3(BJ)": 0.48, "rev-vdW-DF2": 0.47, "RPBE": 0.18, "ωB97M-V on a cluster": 0.41}, {"member": "H(OH)₂", "r²SCAN+rVV10": -0.16, "HSE06-D3(BJ)": -0.01, "rev-vdW-DF2": -0.08, "RPBE": -0.44, "ωB97M-V on a cluster": -0.09}, {"member": "HCl₂", "note": "Its own record lists a doubt.", "r²SCAN+rVV10": 0.12, "HSE06-D3(BJ)": 0.36, "rev-vdW-DF2": 0.21, "RPBE": -0.26, "ωB97M-V on a cluster": 0.25}, {"member": "HF₂", "r²SCAN+rVV10": -0.01, "HSE06-D3(BJ)": 0.12, "rev-vdW-DF2": 0.07, "RPBE": -0.2, "ωB97M-V on a cluster": 0.04}, {"member": "H₂(OH)", "r²SCAN+rVV10": -0.19, "CCSD(T) on a cluster": -0.08, "HSE06-D3(BJ)": -0.04, "rev-vdW-DF2": -0.13, "RPBE": -0.43, "ωB97M-V on a cluster": -0.14}, {"member": "H₂Cl", "r²SCAN+rVV10": -0.03, "CCSD(T) on a cluster": 0.12, "HSE06-D3(BJ)": 0.17, "rev-vdW-DF2": 0.03, "RPBE": -0.31, "ωB97M-V on a cluster": 0.07}, {"member": "H₂F", "r²SCAN+rVV10": -0.14, "CCSD(T) on a cluster": -0.05, "HSE06-D3(BJ)": 0.0, "rev-vdW-DF2": -0.09, "RPBE": -0.34, "ωB97M-V on a cluster": -0.09}, {"member": "H₃", "r²SCAN+rVV10": -0.07, "CCSD(T) on a cluster": 0.05, "HSE06-D3(BJ)": 0.08, "rev-vdW-DF2": -0.02, "RPBE": -0.24, "ωB97M-V on a cluster": -0.02}], "agreement": {"margin": 0.03, "all methods but RPBE and ωB97M-V on a cluster and CCSD(T) on a cluster": {"on_each_member's_sign": {"agree": 6, "disagree": 1, "too_close_to_tell": 4}, "on_each_pair's_order": {"agree": 50, "disagree": 1, "too_close_to_tell": 4}}, "all methods": {"on_each_member's_sign": {"agree": 2, "disagree": 7, "too_close_to_tell": 2}, "on_each_pair's_order": {"agree": 40, "disagree": 8, "too_close_to_tell": 7}}, "HSE06-D3(BJ) against r²SCAN+rVV10": {"on_each_member's_sign": {"agree": 6, "disagree": 1, "too_close_to_tell": 4}, "on_each_pair's_order": {"agree": 50, "disagree": 0, "too_close_to_tell": 5}, "mean_difference": 0.185, "mean_absolute_difference_as_percent_of_the_mean_size": 104.6, "mean_absolute_difference_in_changes_between_members_as_percent_of_their_mean_size": 27.9}, "rev-vdW-DF2 against r²SCAN+rVV10": {"on_each_member's_sign": {"agree": 8, "disagree": 0, "too_close_to_tell": 3}, "on_each_pair's_order": {"agree": 51, "disagree": 0, "too_close_to_tell": 4}, "mean_difference": 0.0818, "mean_absolute_difference_as_percent_of_the_mean_size": 46.4, "mean_absolute_difference_in_changes_between_members_as_percent_of_their_mean_size": 11.2}, "RPBE against r²SCAN+rVV10": {"on_each_member's_sign": {"agree": 5, "disagree": 4, "too_close_to_tell": 2}, "on_each_pair's_order": {"agree": 41, "disagree": 6, "too_close_to_tell": 8}, "mean_difference": -0.301, "mean_absolute_difference_as_percent_of_the_mean_size": 170.6, "mean_absolute_difference_in_changes_between_members_as_percent_of_their_mean_size": 57.2}, "ωB97M-V on a cluster against r²SCAN+rVV10": {"on_each_member's_sign": {"agree": 8, "disagree": 0, "too_close_to_tell": 3}, "on_each_pair's_order": {"agree": 51, "disagree": 0, "too_close_to_tell": 4}, "mean_difference": 0.0864, "mean_absolute_difference_as_percent_of_the_mean_size": 49.0, "mean_absolute_difference_in_changes_between_members_as_percent_of_their_mean_size": 19.2}, "CCSD(T) on a cluster against r²SCAN+rVV10": {"on_each_member's_sign": {"agree": 2, "disagree": 1, "too_close_to_tell": 1}, "on_each_pair's_order": {"agree": 5, "disagree": 0, "too_close_to_tell": 1}, "mean_difference": 0.118, "mean_absolute_difference_as_percent_of_the_mean_size": 109.3, "mean_absolute_difference_in_changes_between_members_as_percent_of_their_mean_size": 34.5}}}]}